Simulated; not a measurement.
{"formula": "PdAuGa", "space_group": "P-62m", "property": "plasma frequency and Fermi velocity", "method": {"name": "r²SCAN", "program": "The DFT code and BoltzTraP2 26.3.1", "known_error": "In our tests on 28 metals, its plasma frequencies missed the measured ones by 13% in the median and were mostly too high, most of all in the magnets Fe and FeSn, at 1.7 and 2.6 times the measured."}, "notes": ["BoltzTraP2 interpolated the bands from 800 irreducible k-points. The sums over the Fermi surface are at 300 K, without spin–orbit coupling. The plasma frequency is Drude's, unscreened. All electrons are taken to have one mean free path λ, which isn't calculated. Correlations that make electrons heavier are left out."], "structure": {"cell": {"a": 6.948, "c": 3.394}, "sites": [["Pd", "3f", 0.2757, 0, 0], ["Au", "3g", 0.6138, 0, 0.5], ["Ga", "1b", 0, 0, 0.5], ["Ga", "2c", "1/3", "2/3", 0]], "relaxed_in": "r²SCAN", "starting_structure": "a calculated one from the Alexandria database"}, "values": {"plasma_frequency_eV": 5.65, "rms_fermi_velocity_1e5_m_per_s": 10.3, "resistivity_times_mean_free_path_1e-16_ohm_m2": 16.2, "lowest_plasma_frequency_eV": 5.45, "highest_plasma_frequency_eV": 6.03, "resistivity_times_mean_free_path_along_best_axis_1e-16_ohm_m2": 13.9, "resistivity_times_mean_free_path_along_worst_axis_1e-16_ohm_m2": 17.6}, "ground_state": {"method": "r²SCAN", "program": "dft", "energy_above_hull_meV_per_atom": 0, "magnetic_order": "none"}, "notes_on_the_results": {"notes": ["The plasma frequency is 5.45 eV in the ab plane and 6.03 along c, with a root mean square of 5.65. On their own k-mesh, these sums have 0.18 states per eV and atom at the Fermi level.", "The resistivity times λ is 17.6 × 10⁻¹⁶ Ω m² in the ab plane and 13.9 along c, with a harmonic mean of 16.2."]}, "run_times": {"this_property": ["r²SCAN single point with band energies, 2 runs (9 atoms, 432 k-points): 24 s (bands at 64 k-points) and 26 s (bands at 140 k-points) on 4 vCPUs (AMD EPYC).", "r²SCAN single point with band energies, 5 runs (9 atoms, 432 k-points): from 20 s (bands at 294 k-points) to 31 s (bands at 320 k-points) on 16 vCPUs (AMD EPYC), summing to 2.1 min.", "BoltzTraP2, band interpolation and Boltzmann transport, 4 runs (9 atoms, 4 bands): from 8 s (64 irreducible k-points) to 11 s (800 irreducible k-points) on 4 vCPUs (AMD EPYC), summing to 35 s.", "Together these used 40 vCPU-minutes."]}}